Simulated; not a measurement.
{"material": "Ge/Si₀.₆₅₆₂₅Ge₀.₂₅Sn₀.₀₉₃₇₅ on Ge(001)", "family": "junctions of silicon, germanium and tin", "design": {"substrate": "Ge", "face": "001", "first": "Ge", "second": "Si0.65625Ge0.25Sn0.09375"}, "junction": "Ge/Si₀.₆₅₆₂₅Ge₀.₂₅Sn₀.₀₉₃₇₅ on Ge(001)", "substrate": "Ge", "face": "001", "method": "VASP 6.6.1. Each layer is strained to the substrate's lattice and relaxed in r²SCAN+rVV10. Its band edges are HSE06's, plus the shift that spin–orbit coupling gives the valence edge in r²SCAN. A superlattice of the two, relaxed in r²SCAN, lines them up. An alloy's conduction edge is the centre of its lowest unfolded valley. In the second layer, high levels have a lower weight in that centre, which falls to nothing between 1.2 and 1.6 eV above the mean energy of the lower half of the valley's weight. In the second layer, the small cell gives only each valley's mean over its equivalent points, which is split as the same strain splits it in the parent crystals, by their HSE06 runs. A parent with no gap, or with no run under this sign of strain, takes a similar crystal's splitting. In group IV, X keeps the small cell's own splitting. An alloy's valence edge comes from the centre of its cell's three top levels, split again by the standard three-band formula, with its parents' calculated splitting under this strain and the cell's own strength of spin–orbit coupling.", "check_against_measurements": {"summary": "Against 19 measured junctions on (001), the barrier for holes missed by 0.10 eV on average, which passed narrowly. Most were measured by only one laboratory each, 17 have pure silicon as one side, and only three differ in tin, by up to 10%. The four barriers for electrons all join silicon to alloys with at most 35% germanium, so those in germanium-rich or tin alloys are unchecked, as are junctions of germanium with its tin alloys, the (110) face and the gaps.", "properties": {"barrier for holes": {"bar": "met", "least_change_taken_as_resolved": "0.2 eV"}, "barrier for electrons": {"bar": "missed, with only four measured junctions against the six needed, though those were 0.05 eV off on average", "least_change_taken_as_resolved": "0.2 eV"}}}, "limits": "The atoms are at rest and the interfaces abrupt. Each layer is taken as coherent and uniform, whether or not it could be grown so. This method's gaps are mostly too small, by up to about 0.3 eV in cubic III–V compounds, 0.5 in cubic II–VI ones and 0.9 in ZnO, so it can close a narrow gap that is really open. Against the centre of the top levels in cells of 256 atoms, in r²SCAN without spin–orbit coupling, an alloy's valence edge was mostly within 0.04 eV, but up to 0.12 too low in alloys of very unlike anions, whose highest, partly localised level lay up to 0.18 above it. The small cell also mixes the valleys, so the conduction edge can lie 0.3 eV or more above the cell's lowest level, and is then uncertain by about 0.1. The check against measurements was made without the lower weight of high levels or the parents' splitting of the valleys, so it doesn't test those steps.", "definition": "A barrier is the step in energy that a carrier meets in passing from the first layer into the second, as the mean of the superlattice's two interfaces. For electrons it is the second layer's conduction edge less the first's, and for holes the first layer's valence edge less the second's.", "barriers_eV": {"HSE06": {"electrons": -0.303, "holes": 0.26}, "HSE06 with spin–orbit coupling": {"electrons": -0.303, "holes": 0.318}}, "alignment_as_calculated": "of type II, with electrons in the second layer and holes in the first, whose edges lie 0.41 eV apart", "first_layer": {"material": "Ge", "cell": "four atoms", "unstrained_a_by_Vegards_law_A": 5.65, "mean_strain_in_plane_percent": 0.0, "strain_along_growth_axis_percent": 0.0, "mean_tensile_stress_in_plane_GPa": -0.0, "mean_bond_lengths_A": {"Ge–Ge": 2.447}, "band_gap_eV": {"HSE06": 0.812, "HSE06 with spin–orbit coupling": 0.716}, "HSE06_valleys_above_conduction_edge_eV": {"L": [-0.0, -0.0, 0.0, 0.0], "Γ": [0.09], "Δ": [0.24, 0.24, 0.24], "X": [0.44, 0.44, 0.44]}, "r2SCAN_splitting_of_top_two_valence_bands_eV": 0.0, "structure_before_relaxing": {"cell_A": [[3.995, 0.0, 0.0], [0.0, 3.995, 0.0], [0.0, 0.0, 5.65]], "symbols": ["Ge", "Ge", "Ge", "Ge"], "positions_A": [[0.0, 0.0, 0.706], [1.998, 0.0, 2.119], [1.998, 1.998, 3.531], [0.0, 1.998, 4.944]]}, "structure_after_relaxing": {"cell_A": [[3.995, 0.0, 0.0], [0.0, 3.995, 0.0], [0.0, 0.0, 5.65]], "symbols": ["Ge", "Ge", "Ge", "Ge"], "positions_A": [[0.0, 0.0, 0.706], [1.998, 0.0, 2.119], [1.998, 1.998, 3.531], [0.0, 1.998, 4.944]]}}, "second_layer": {"material": "Si0.65625Ge0.25Sn0.09375", "cell": "one special quasirandom structure of 32 atoms", "unstrained_a_by_Vegards_law_A": 5.59, "mean_strain_in_plane_percent": 1.07, "strain_along_growth_axis_percent": -1.04, "mean_tensile_stress_in_plane_GPa": 1.8, "mean_bond_lengths_A": {"Ge–Ge": 2.451, "Ge–Sn": 2.574, "Si–Ge": 2.425, "Si–Si": 2.381, "Si–Sn": 2.544, "Sn–Sn": 2.706}, "band_gap_eV": {"HSE06": 0.769, "HSE06 with spin–orbit coupling": 0.73}, "HSE06_valleys_above_conduction_edge_eV": {"Δ": [0.17, 0.17, 0.0], "X": [0.27, 0.27, 0.03], "L": [0.54, 0.54, 0.54, 0.54], "Γ": [1.52]}, "splitting_of_top_two_valence_bands_from_its_parents_under_this_strain_eV": 0.107, "small_cells_own_highest_level_above_the_valence_edge_eV": -0.027, "structure_before_relaxing": {"cell_A": [[7.99, 0.0, 0.0], [0.0, 7.99, 0.0], [0.0, 0.0, 11.068]], "symbols": ["Sn", "Si", "Si", "Ge", "Si", "Si", "Sn", "Si", "Si", "Si", "Si", "Si", "Si", "Ge", "Ge", "Sn", "Si", "Si", "Si", "Si", "Ge", "Ge", "Si", "Si", "Si", "Ge", "Si", "Si", "Si", "Ge", "Ge", "Si"], "positions_A": [[0.0, 0.0, 0.692], [1.998, 0.0, 2.075], [1.998, 1.998, 3.459], [0.0, 1.998, 4.842], [0.0, 0.0, 6.226], [1.998, 0.0, 7.61], [1.998, 1.998, 8.993], [0.0, 1.998, 10.377], [0.0, 3.995, 0.692], [1.998, 3.995, 2.075], [1.998, 5.993, 3.459], [0.0, 5.993, 4.842], [0.0, 3.995, 6.226], [1.998, 3.995, 7.61], [1.998, 5.993, 8.993], [0.0, 5.993, 10.377], [3.995, 0.0, 0.692], [5.993, 0.0, 2.075], [5.993, 1.998, 3.459], [3.995, 1.998, 4.842], [3.995, 0.0, 6.226], [5.993, 0.0, 7.61], [5.993, 1.998, 8.993], [3.995, 1.998, 10.377], [3.995, 3.995, 0.692], [5.993, 3.995, 2.075], [5.993, 5.993, 3.459], [3.995, 5.993, 4.842], [3.995, 3.995, 6.226], [5.993, 3.995, 7.61], [5.993, 5.993, 8.993], [3.995, 5.993, 10.377]]}, "structure_after_relaxing": {"cell_A": [[7.99, 0.0, 0.0], [0.0, 7.99, 0.0], [0.0, 0.0, 11.063]], "symbols": ["Sn", "Si", "Si", "Ge", "Si", "Si", "Sn", "Si", "Si", "Si", "Si", "Si", "Si", "Ge", "Ge", "Sn", "Si", "Si", "Si", "Si", "Ge", "Ge", "Si", "Si", "Si", "Ge", "Si", "Si", "Si", "Ge", "Ge", "Si"], "positions_A": [[-0.018, 0.099, 0.84], [2.138, 0.009, 2.194], [2.063, 2.009, 3.471], [0.01, 1.985, 4.818], [0.01, -0.041, 6.191], [1.996, -0.068, 7.484], [2.007, 1.996, 8.989], [-0.119, 2.121, 10.395], [0.008, 3.904, 0.815], [2.019, 3.969, 2.096], [2.017, 5.968, 3.468], [-0.013, 5.998, 4.804], [-0.018, 4.029, 6.158], [2.034, 4.064, 7.435], [2.14, 6.006, 8.882], [0.017, 5.892, 10.324], [4.017, -0.015, 0.742], [5.853, -0.008, 2.226], [5.934, 1.985, 3.5], [3.991, 2.036, 4.821], [3.984, 0.01, 6.139], [5.995, 0.042, 7.589], [5.966, 2.028, 9.018], [4.097, 1.993, 10.484], [3.987, 4.004, 0.709], [5.971, 3.996, 2.127], [5.974, 5.998, 3.5], [4.007, 5.955, 4.808], [4.01, 3.989, 6.115], [5.949, 3.959, 7.535], [5.863, 5.975, 8.92], [3.994, 5.995, 10.416]]}}, "superlattice_before_relaxing": {"cell_A": [[7.99, 0.0, 0.0], [0.0, 7.99, 0.0], [0.0, 0.0, 33.545]], "symbols": ["Ge", "Ge", "Ge", "Ge", "Ge", "Ge", "Ge", "Ge", "Ge", "Ge", "Ge", "Ge", "Ge", "Ge", "Ge", "Ge", "Ge", "Ge", "Ge", "Ge", "Ge", "Ge", "Ge", "Ge", "Ge", "Ge", "Ge", "Ge", "Ge", "Ge", "Ge", "Ge", "Ge", "Ge", "Ge", "Ge", "Ge", "Ge", "Ge", "Ge", "Ge", "Ge", "Ge", "Ge", "Ge", "Ge", "Ge", "Ge", "Sn", "Si", "Si", "Ge", "Si", "Si", "Sn", "Si", "Si", "Si", "Si", "Si", "Si", "Ge", "Ge", "Sn", "Si", "Si", "Si", "Si", "Ge", "Ge", "Si", "Si", "Si", "Ge", "Si", "Si", "Si", "Ge", "Ge", "Si", "Sn", "Si", "Si", "Ge", "Si", "Si", "Si", "Si", "Si", "Si", "Si", "Si", "Si", "Ge", "Si", "Si"], "positions_A": [[7.99, 7.99, 0.706], [1.998, 7.99, 2.119], [1.998, 1.998, 3.531], [7.99, 1.998, 4.944], [7.99, 7.99, 6.356], [1.998, 7.99, 7.769], [1.998, 1.998, 9.181], [7.99, 1.998, 10.594], [7.99, 7.99, 12.006], [1.998, 7.99, 13.419], [1.998, 1.998, 14.831], [7.99, 1.998, 16.244], [7.99, 3.995, 0.706], [1.998, 3.995, 2.119], [1.998, 5.993, 3.531], [7.99, 5.993, 4.944], [7.99, 3.995, 6.356], [1.998, 3.995, 7.769], [1.998, 5.993, 9.181], [7.99, 5.993, 10.594], [7.99, 3.995, 12.006], [1.998, 3.995, 13.419], [1.998, 5.993, 14.831], [7.99, 5.993, 16.244], [3.995, 7.99, 0.706], [5.993, 7.99, 2.119], [5.993, 1.998, 3.531], [3.995, 1.998, 4.944], [3.995, 7.99, 6.356], [5.993, 7.99, 7.769], [5.993, 1.998, 9.181], [3.995, 1.998, 10.594], [3.995, 7.99, 12.006], [5.993, 7.99, 13.419], [5.993, 1.998, 14.831], [3.995, 1.998, 16.244], [3.995, 3.995, 0.706], [5.993, 3.995, 2.119], [5.993, 5.993, 3.531], [3.995, 5.993, 4.944], [3.995, 3.995, 6.356], [5.993, 3.995, 7.769], [5.993, 5.993, 9.181], [3.995, 5.993, 10.594], [3.995, 3.995, 12.006], [5.993, 3.995, 13.419], [5.993, 5.993, 14.831], [3.995, 5.993, 16.244], [7.972, 0.099, 17.79], [2.138, 0.009, 19.144], [2.063, 2.009, 20.421], [0.01, 1.985, 21.768], [0.01, 7.949, 23.141], [1.996, 7.922, 24.434], [2.007, 1.996, 25.939], [7.871, 2.121, 27.345], [0.008, 3.904, 17.765], [2.019, 3.969, 19.046], [2.017, 5.968, 20.418], [7.977, 5.998, 21.754], [7.972, 4.029, 23.108], [2.034, 4.064, 24.385], [2.14, 6.006, 25.832], [0.017, 5.892, 27.274], [4.017, 7.976, 17.692], [5.853, 7.982, 19.176], [5.934, 1.985, 20.45], [3.991, 2.036, 21.771], [3.984, 0.01, 23.089], [5.995, 0.042, 24.539], [5.966, 2.028, 25.968], [4.097, 1.993, 27.434], [3.987, 4.004, 17.659], [5.971, 3.996, 19.077], [5.974, 5.998, 20.45], [4.007, 5.955, 21.758], [4.01, 3.989, 23.065], [5.949, 3.959, 24.485], [5.863, 5.975, 25.87], [3.994, 5.995, 27.366], [7.972, 0.099, 28.853], [2.138, 0.009, 30.207], [2.063, 2.009, 31.484], [0.01, 1.985, 32.831], [0.008, 3.904, 28.828], [2.019, 3.969, 30.109], [2.017, 5.968, 31.481], [7.977, 5.998, 32.817], [4.017, 7.976, 28.755], [5.853, 7.982, 30.239], [5.934, 1.985, 31.513], [3.991, 2.036, 32.834], [3.987, 4.004, 28.723], [5.971, 3.996, 30.141], [5.974, 5.998, 31.514], [4.007, 5.955, 32.821]]}, "superlattice_after_relaxing": {"cell_A": [[7.99, 0.0, 0.0], [0.0, 7.99, 0.0], [0.0, 0.0, 33.545]], "symbols": ["Ge", "Ge", "Ge", "Ge", "Ge", "Ge", "Ge", "Ge", "Ge", "Ge", "Ge", "Ge", "Ge", "Ge", "Ge", "Ge", "Ge", "Ge", "Ge", "Ge", "Ge", "Ge", "Ge", "Ge", "Ge", "Ge", "Ge", "Ge", "Ge", "Ge", "Ge", "Ge", "Ge", "Ge", "Ge", "Ge", "Ge", "Ge", "Ge", "Ge", "Ge", "Ge", "Ge", "Ge", "Ge", "Ge", "Ge", "Ge", "Sn", "Si", "Si", "Ge", "Si", "Si", "Sn", "Si", "Si", "Si", "Si", "Si", "Si", "Ge", "Ge", "Sn", "Si", "Si", "Si", "Si", "Ge", "Ge", "Si", "Si", "Si", "Ge", "Si", "Si", "Si", "Ge", "Ge", "Si", "Sn", "Si", "Si", "Ge", "Si", "Si", "Si", "Si", "Si", "Si", "Si", "Si", "Si", "Ge", "Si", "Si"], "positions_A": [[8.002, 7.958, 0.653], [1.995, 7.979, 2.093], [1.989, 1.992, 3.506], [7.986, 1.992, 4.925], [7.989, 7.99, 6.346], [1.994, 7.991, 7.762], [1.993, 1.991, 9.189], [7.99, 1.996, 10.62], [7.988, 7.99, 12.047], [2.002, 7.991, 13.462], [2.028, 2.017, 14.858], [8.001, 2.114, 16.226], [7.996, 4.017, 0.644], [1.982, 3.997, 2.102], [1.993, 5.99, 3.521], [7.988, 5.993, 4.936], [7.988, 3.99, 6.348], [1.996, 3.991, 7.77], [1.993, 5.997, 9.185], [7.989, 5.993, 10.618], [7.99, 3.994, 12.043], [2.034, 3.996, 13.421], [2.026, 5.974, 14.858], [7.997, 5.883, 16.225], [3.982, 7.975, 0.658], [5.993, 7.974, 2.071], [5.999, 1.99, 3.49], [3.998, 1.995, 4.915], [3.996, 7.991, 6.345], [5.997, 7.991, 7.764], [5.998, 1.992, 9.188], [3.997, 1.984, 10.596], [4.0, 7.99, 12.039], [5.99, 7.992, 13.478], [5.965, 2.023, 14.878], [3.985, 1.998, 16.352], [3.987, 4.001, 0.708], [6.006, 4.002, 2.089], [5.997, 5.992, 3.512], [3.997, 5.988, 4.931], [3.997, 3.988, 6.348], [5.994, 3.992, 7.771], [5.998, 5.997, 9.184], [3.997, 6.007, 10.593], [3.997, 3.997, 11.978], [5.957, 3.994, 13.426], [5.966, 5.968, 14.871], [3.99, 5.994, 16.343], [7.995, 0.003, 17.711], [2.109, -0.008, 19.159], [2.029, 2.019, 20.401], [0.008, 1.99, 21.779], [0.007, 7.952, 23.145], [1.999, 7.927, 24.426], [2.005, 1.995, 25.941], [7.869, 2.118, 27.356], [0.032, 4.0, 17.684], [1.995, 4.006, 19.054], [2.012, 5.974, 20.45], [7.967, 6.002, 21.761], [7.968, 4.034, 23.112], [2.038, 4.063, 24.378], [2.141, 6.009, 25.826], [0.019, 5.893, 27.281], [3.989, 7.986, 17.737], [5.88, 7.993, 19.139], [5.966, 1.991, 20.423], [3.993, 2.042, 21.724], [3.989, 0.023, 23.073], [5.994, 0.049, 24.54], [5.968, 2.03, 25.973], [4.1, 1.991, 27.434], [3.969, 4.001, 17.712], [6.002, 3.998, 19.043], [5.98, 6.005, 20.426], [4.019, 5.958, 21.754], [4.017, 3.984, 23.049], [5.947, 3.956, 24.486], [5.863, 5.977, 25.87], [3.994, 5.996, 27.362], [7.966, 0.098, 28.872], [2.149, 0.012, 30.207], [2.083, 2.008, 31.495], [0.007, 1.987, 32.784], [0.006, 3.902, 28.842], [2.032, 3.963, 30.109], [2.027, 5.966, 31.467], [8.005, 5.992, 32.794], [4.02, 7.973, 28.753], [5.84, 7.975, 30.26], [5.91, 1.988, 31.524], [3.989, 2.021, 32.895], [3.987, 4.006, 28.715], [5.957, 3.998, 30.15], [5.962, 5.99, 31.545], [3.978, 5.96, 32.853]]}, "run_times": ["r²SCAN+rVV10 relaxation of a strained layer in VASP, 2 runs (4 to 32 atoms): 76 to 1,513 s each on 16 vCPUs (AMD EPYC, Intel Xeon).", "r²SCAN and HSE06 levels of a strained layer in VASP, 2 runs (4 to 32 atoms): 237 to 1,661 s each on 16 vCPUs (AMD EPYC, Intel Xeon).", "r²SCAN levels of a strained layer, without and with spin–orbit coupling, in VASP, 2 runs (4 to 32 atoms): 44 to 511 s each on 16 vCPUs (AMD EPYC).", "r²SCAN relaxation of the superlattice in VASP (96 atoms): 1,437 s on 60 vCPUs (AMD EPYC)."]}